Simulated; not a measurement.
{"formula": "YV2Al20", "space_group": "Fd-3m", "property": "surface energy and work function", "of": {"face": "(1 1 0)", "termination": "half a plane of VAl, with 2 Al at 0.17 Å beneath it as cut"}, "method": {"name": "r²SCAN on a slab", "program": "dft", "known_error": "In our r²SCAN tests, work functions were 0.2 eV too low on average and up to 0.7 (37 faces of 16 crystals), and five elements' mean surface energies within 21% of measurement; compounds' are untested."}, "notes": ["The surface stress is rough: in our test on one face of a metal, it went from 0.8 to 1.9 N/m with the mesh and the thickness.", "The cut leaves half of one plane on each side, and a face that ends in a whole plane can have very different values.", "The slab is bare and stoichiometric. A learned potential (PET-OMat) chose its cut and starting positions, from which r²SCAN relaxed it. A reconstruction may have been missed, and no other thickness was tried."], "structure": {"origin_choice": 2, "cell": {"a": 14.397}, "sites": [["Y", "8a", 0.125, 0.125, 0.125], ["V", "16d", 0.5, 0.5, 0.5], ["Al", "16c", 0, 0, 0], ["Al", "48f", 0.4868, 0.125, 0.125], ["Al", "96g", 0.0589, 0.0589, 0.3257]], "relaxed_in": "r²SCAN", "starting_structure": "a measured one from the Crystallography Open Database", "slab": {"atoms": 138, "thickness_A": 15.3, "surface_cell": {"a": 10.18, "b": 14.4, "gamma": 90.0}}}, "values": {"surface_energy_J_per_m2": 1.32, "work_function_eV": 4.23, "tensile_surface_stress_averaged_over_directions_N_per_m": 2.5, "outer_atoms_move_out_from_slab_middle_A": {"V": -0.14, "Al": -0.31}}, "ground_state": {"method": "r²SCAN", "program": "dft", "energy_above_hull_meV_per_atom": 0, "magnetic_order": "none"}, "notes_on_the_results": {"notes": ["The cut breaks 38.2 Al–Al (2.68 to 3.08 Å), 8.2 V–Al (2.55 to 2.78 Å) and 6.8 Y–Al (3.12 to 3.19 Å) bonds per nm², for the two new faces together.", "Another cut of this face gives 1.29 J/m², as the mean of its two sides.", "Another cut of this face gives 1.3 J/m², as the mean of its two sides."]}, "run_times": {"this_property": ["The learned potential PET-OMat, first guess at the structure, which DFT may not use (46 atoms): 8 s on 4 vCPUs (Intel Xeon).", "The learned potential PET-OMat, screening and relaxations of candidate slabs, 5 runs: from 9 s (at most 112 atoms) to 2.6 min (at most 200 atoms, 5 faces) on 16 vCPUs, summing to 7.8 min.", "r²SCAN relaxation in a fixed cell, 7 runs (cell with vacuum): from 54 s (92 atoms, 16 k-points, 5 steps) to 3.9 min (138 atoms, 12 k-points, 5 steps) on 16 vCPUs (AMD EPYC), summing to 15 min.", "r²SCAN single point, 10 runs: from 51 s (92 atoms, 36 k-points, cell with vacuum) to 4.6 min (138 atoms, 24 k-points, cell with vacuum) on 16 vCPUs (AMD EPYC), summing to 21 min.", "Together these used 12 vCPU-hours.", "These runs were for 7 cuts of its faces together."]}}